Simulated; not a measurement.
{"molecule": "IrH(CO)3", "what": "How tricarbonylhydridoiridium ionises, takes up an electron and breaks into ions, in the gas", "formula": "C3HIrO3", "ligands": {"CO": "carbonyl"}, "about": "Each species is calculated as one molecule in vacuum, in its lowest form found. Molecules are chosen to fill series, and some have never been made.", "series": ["The ions of MH(CO)3, in the gas", "The ions of Ir(CO)3X, in the gas", "The ions of IrH(CO)ₙ, in the gas", "Ions by the loss of H from MH(CO)3, in the gas", "Ions by the loss of X from Ir(CO)3X, in the gas", "Ions by the loss of H from IrH(CO)ₙ, in the gas", "Ions by the loss of CO from MH(CO)3, in the gas", "Ions by the loss of CO from Ir(CO)3X, in the gas", "Ions by the loss of CO from IrH(CO)ₙ, in the gas"], "method": {"program": "PySCF 2.15.1, with density fitting. Our own code converges most of its orbitals, by direct minimisation, moves the atoms, and does some of its sums in a faster order.", "structures": "Relaxed in ωB97X-D3(BJ) and def2-TZVP (def2-SVP on C and H past 12 atoms), with core potentials beyond Kr, and with diffuse s and p functions for an anion. Differences of its forces gave the harmonic vibrations. Hirshfeld's charges and spins rest on spherical, spin-restricted Hartree–Fock atoms in their ground configurations, with fractional fillings.", "search": "A neutral's shapes, conformers and spins were searched with the learned potential OrbMol-v2, and then with DFT. Each ion was relaxed in its likely spins, first in def2-SVP, from the neutral's structure, from forms that the potential proposed and, with up to 8 atoms, from stretched and bent ones. It's the lowest form that any start reached, even if its bonds changed. Other isomers weren't searched for, and may lie lower.", "energies": "Differences of single points on those structures, with all electrons and scalar relativity (X2C), in x2c-TZVPPall with diffuse s, p and d functions (on H, x2c-TZVPall with a diffuse s). Each electronic state is the lowest found in ωB97X-D3(BJ), and the other methods start from it. Open shells are unrestricted, and so is a singlet where that was found to lower it. The main method is ωB97M-V, whose VV10 term is added after convergence, and B2GP-PLYP is a double hybrid. Each species has the spin that is lowest in ωB97M-V, unless all three other functionals put another lower. PBE0, and r²SCAN more so, tend to spread a hole or an extra electron too widely, which makes such ions too stable. An anion counts only if it holds its electron, in ωB97M-V and at its own structure, since the energy of one that doesn't depends on the basis.", "CCSD(T)": "On BHandHLYP's determinant of the same state, in x2c-QZVPPall with diffuse s to f functions (on H, x2c-TZVPPall with diffuse s and p). The empty orbitals are cut to the natural ones with fillings over about 10⁻⁴, and MP2 adds the rest. The valence is correlated, with the outer core of groups 1 to 12 and the filled d shell of groups 13 and 14. It isn't extrapolated to a complete basis.", "shared_terms": "Every method's value includes the same spin–orbit shift, from two-component X2C with Boettger's screening, in a split-valence basis, with 30% exact and 70% non-collinear Slater exchange, whose spin part is scaled where a transition metal's spin would otherwise change. In tests that scaling itself lowered a state by up to 0.14 eV (2% of an ionisation energy), and which states had it isn't recorded. The shift can also miss much of a degenerate level's lowering, which matters most in small radicals of heavy metals. Adiabatic values and thresholds are for 0 K, with the same unscaled zero-point energies. Vertical ones have none. An affinity is positive where the anion lies below the neutral.", "neutrals_whose_search_was_refined_in_PBE0-D3(BJ)_in_dft": ["Ir(CO)3", "IrH(CO)2", "CO"]}, "checks_against_measurements": ["On 24 measured vertical ionisation energies of transition metals' compounds (d⁰ and d¹⁰ halides and oxides, metallocenes and two carbonyls), ωB97M-V is off by a mean of 0.22 eV (2.3%), which passes the limit of 5% that was set beforehand, as do its trends. It had no case like this one, so this counts as unchecked.", "On 23 measured adiabatic ionisation energies of transition metals' compounds (small oxides, carbonyls, Cp compounds and three monofluorides), ωB97M-V is off by a mean of 0.22 eV (2.9%), which passes the limit of 5% that was set beforehand, as do its trends. It had no case like this one, so this counts as unchecked.", "On 36 measured adiabatic electron affinities of transition metals' compounds (mostly oxides and carbonyls, with only two halides), ωB97M-V is off by a mean of 0.20 eV (9.8%), which passes the limit of 12% that was set beforehand, as do its trends. It had no case like this one, so this counts as unchecked.", "On 14 measured vertical detachment energies (two thirds of them of metal halides' closed-shell anions), ωB97M-V is off by a mean of 0.13 eV (2.7%), but that is too few to judge. It gave no value for 1 more. Its mean signed error is -2.0%, and its largest is 0.22 eV. Its differences between related molecules are 17% off, and 5 of the 5 that are clearly not zero have the right sign. The other methods' mean errors are PBE0-D3(BJ) 11.1% on 14, r²SCAN-D4 15.0% on 14, B2GP-PLYP-D3(BJ) 5.4% on 14, CCSD(T) 1.2% on 14.", "On 16 measured thresholds of dissociative ionisation (of halomethanes, three hydrides and three carbonyls), ωB97M-V is off by a mean of 0.25 eV (2.1%), which passes the limit of 3% that was set beforehand, as do its trends. It had no case like this one, so this counts as unchecked.", "Vertical affinities and the other thresholds have no check of their own."], "check_of_the_search": "120 of these molecules, of up to 25 atoms, were drawn at random and calculated again from other starts, with twice the search. Of 63 main-group ones, 59 kept their ionisation energies and adiabatic affinity within 0.05 eV (about 0.5% of an ionisation energy), and in 1 a value changed by over 0.2 eV or only one search found the ion. Of 57 with a transition metal, 54 kept their ionisation energies and adiabatic affinity within 0.05 eV (about 0.5% of an ionisation energy), and in none a value changed by over 0.2 eV or only one search found the ion.", "check_in_a_second_code": "Psi4 1.11 repeated ωB97M-V's single points for 56 small molecules drawn at random, from its own first guess and with no search for the electronic state. Of 99 adiabatic ionisation energies and affinities, 88 agree within 0.02 eV (about 0.2% of an ionisation energy, or 1% of an affinity), and 9 differ by over 0.1 eV. In 8 of those Psi4's total energies are the higher, as they would be if it stopped in a higher state. The median difference is 0.3 meV. ", "doubts": ["Some of these results are doubtful; see the notes after them."], "ionisation": {"vertical_ionisation_energy": {"eV": {"ωB97M-V": 8.52, "PBE0-D3(BJ)": 8.67, "r²SCAN-D4": 8.77, "B2GP-PLYP-D3(BJ)": 8.84, "CCSD(T)": 8.72}, "agreement": "They agree on its sign, and span 0.32 eV (4% of ωB97M-V's).", "of_which_eV": {"spin–orbit": -0.12}}, "adiabatic_ionisation_energy": {"eV": {"ωB97M-V": 8.34, "PBE0-D3(BJ)": 8.6, "r²SCAN-D4": 8.77, "B2GP-PLYP-D3(BJ)": 8.76, "CCSD(T)": 8.59}, "agreement": "They agree on its sign, and span 0.43 eV (5% of ωB97M-V's).", "of_which_eV": {"zero-point": 0.03, "spin–orbit": -0.12}}, "the_ion's_relaxation_from_the_neutral's_structure_in_ωB97M-V_eV": -0.21, "the_orbital_that_is_emptied_in_ωB97M-V": {"percent_on": {"Ir 5d": 79, "Ir 6s": 19}, "rms_radius_Å": 1.2, "without_that_electron_it_is_a": "doublet"}}, "attachment": {"vertical_electron_affinity": {"eV": {"ωB97M-V": 1.14, "PBE0-D3(BJ)": 1.3, "r²SCAN-D4": 1.37, "B2GP-PLYP-D3(BJ)": 1.15, "CCSD(T)": 1.1}, "agreement": "They agree on its sign, and span 0.27 eV (24% of ωB97M-V's).", "of_which_eV": {"spin–orbit": 0.01}}, "adiabatic_electron_affinity": {"eV": {"ωB97M-V": 1.31, "PBE0-D3(BJ)": 1.51, "r²SCAN-D4": 1.63, "B2GP-PLYP-D3(BJ)": 1.37, "CCSD(T)": 1.33}, "agreement": "They agree on its sign, and span 0.32 eV (24% of ωB97M-V's).", "of_which_eV": {"zero-point": 0.04, "spin–orbit": 0.02}}, "anion's_vertical_detachment_energy": {"eV": {"ωB97M-V": 1.42, "PBE0-D3(BJ)": 1.57, "r²SCAN-D4": 1.62, "B2GP-PLYP-D3(BJ)": 1.4, "CCSD(T)": 1.36}, "agreement": "They agree on its sign, and span 0.26 eV (18% of ωB97M-V's).", "of_which_eV": {"spin–orbit": 0.01}}, "the_ion's_relaxation_from_the_neutral's_structure_in_ωB97M-V_eV": -0.13, "the_extra_electron's_orbital_in_the_relaxed_anion_in_ωB97M-V": {"percent_on": {"C 2p": 64, "O 2p": 24, "beyond the free atoms' filled and partly filled shells": 11}, "rms_radius_Å": 2.4, "without_that_electron_it_is_a": "singlet"}}, "breaking": {"a_threshold_is": "The least energy that an electron has to bring, for two parts at rest in their lowest forms. An ion can appear later than that, since no barrier or rate of breaking is calculated, and attachment happens only at the molecule's resonances, which aren't calculated either. A negative threshold means that the step gives out energy. To break a bond into neutrals or an ion pair, an electron usually has to excite the molecule first, which can take several eV more than the energy given. Only the breaks that are listed were calculated, and another, such as one within a ligand or the loss of H2 or HX, may need less.", "breaks": [{"parts": [{"species": "Ir(CO)3", "name": "tricarbonyliridium", "spins": {"Ir(CO)3": "doublet", "Ir(CO)3⁺": "singlet", "Ir(CO)3⁻": "singlet"}, "in_ωB97M-V_eV": {"adiabatic ionisation energy": 7.53, "adiabatic electron affinity": 2.43}}, {"species": "H", "name": "hydrogen atom", "spins": {"H": "doublet", "H⁺": "singlet", "H⁻": "singlet"}, "in_ωB97M-V_eV": {"adiabatic ionisation energy": 13.45, "adiabatic electron affinity": 0.76}}], "thresholds": [{"bond dissociation energy at 0 K": "IrH(CO)3 → Ir(CO)3 + H", "eV": {"ωB97M-V": 3.41, "PBE0-D3(BJ)": 3.24, "r²SCAN-D4": 3.25, "B2GP-PLYP-D3(BJ)": 3.3, "CCSD(T)": 3.4}, "agreement": "They agree on its sign, and span 0.17 eV (5% of ωB97M-V's).", "of_which_eV": {"zero-point": -0.23, "spin–orbit": -0.02}}, {"dissociative ionisation": "e⁻ + IrH(CO)3 → Ir(CO)3⁺ + H + 2 e⁻", "eV": {"ωB97M-V": 10.95, "PBE0-D3(BJ)": 11.01, "r²SCAN-D4": 11.2, "B2GP-PLYP-D3(BJ)": 11.05, "CCSD(T)": 11.0}, "agreement": "They agree on its sign, and span 0.25 eV (2% of ωB97M-V's).", "of_which_eV": {"zero-point": -0.19, "spin–orbit": -0.01}, "dissociation_energy_of_IrH(CO)3⁺_into_these_in_ωB97M-V_eV": 2.6}, {"dissociative ionisation": "e⁻ + IrH(CO)3 → Ir(CO)3 + H⁺ + 2 e⁻", "eV": {"ωB97M-V": 16.86, "PBE0-D3(BJ)": 16.88, "r²SCAN-D4": 16.85, "B2GP-PLYP-D3(BJ)": 16.88, "CCSD(T)": 17.0}, "agreement": "They agree on its sign, and span 0.15 eV (1% of ωB97M-V's).", "of_which_eV": {"zero-point": -0.23, "spin–orbit": -0.02}, "dissociation_energy_of_IrH(CO)3⁺_into_these_in_ωB97M-V_eV": 8.52}, {"dissociative attachment": "e⁻ + IrH(CO)3 → Ir(CO)3⁻ + H", "eV": {"ωB97M-V": 0.98, "PBE0-D3(BJ)": 0.66, "r²SCAN-D4": 0.53, "B2GP-PLYP-D3(BJ)": 0.52, "CCSD(T)": 0.79}, "agreement": "They agree on its sign, and span 0.46 eV (47% of ωB97M-V's).", "of_which_eV": {"zero-point": -0.25, "spin–orbit": -0.02}, "dissociation_energy_of_IrH(CO)3⁻_into_these_in_ωB97M-V_eV": 2.29}, {"dissociative attachment": "e⁻ + IrH(CO)3 → Ir(CO)3 + H⁻", "eV": {"ωB97M-V": 2.65, "PBE0-D3(BJ)": 2.66, "r²SCAN-D4": 2.57, "B2GP-PLYP-D3(BJ)": 2.79, "CCSD(T)": 2.68}, "agreement": "They agree on its sign, and span 0.22 eV (8% of ωB97M-V's).", "of_which_eV": {"zero-point": -0.23, "spin–orbit": -0.02}, "dissociation_energy_of_IrH(CO)3⁻_into_these_in_ωB97M-V_eV": 3.96}, {"ion pair": "e⁻ + IrH(CO)3 → Ir(CO)3⁺ + H⁻ + e⁻", "eV": {"ωB97M-V": 10.18, "PBE0-D3(BJ)": 10.43, "r²SCAN-D4": 10.52, "B2GP-PLYP-D3(BJ)": 10.54, "CCSD(T)": 10.27}, "agreement": "They agree on its sign, and span 0.36 eV (4% of ωB97M-V's).", "of_which_eV": {"zero-point": -0.19, "spin–orbit": -0.01}}]}, {"parts": [{"species": "IrH(CO)2", "name": "dicarbonylhydridoiridium", "spins": {"IrH(CO)2": "singlet", "IrH(CO)2⁺": "doublet", "IrH(CO)2⁻": "doublet"}, "in_ωB97M-V_eV": {"adiabatic ionisation energy": 7.91, "adiabatic electron affinity": 1.59}}, {"species": "CO", "name": "carbon monoxide", "spins": {"CO": "singlet", "CO⁺": "doublet"}, "in_ωB97M-V_eV": {"adiabatic ionisation energy": 14.21}, "notes": ["No form of CO⁻ was found that holds its electron and lies less than 1 eV above CO, in ωB97X-D3(BJ) and without zero-point energy."]}], "thresholds": [{"bond dissociation energy at 0 K": "IrH(CO)3 → IrH(CO)2 + CO", "eV": {"ωB97M-V": 1.95, "PBE0-D3(BJ)": 2.12, "r²SCAN-D4": 2.16, "B2GP-PLYP-D3(BJ)": 2.06, "CCSD(T)": 1.88}, "agreement": "They agree on its sign, and span 0.28 eV (14% of ωB97M-V's).", "of_which_eV": {"zero-point": -0.08, "spin–orbit": 0.01}}, {"dissociative ionisation": "e⁻ + IrH(CO)3 → IrH(CO)2⁺ + CO + 2 e⁻", "eV": {"ωB97M-V": 9.86, "PBE0-D3(BJ)": 10.3, "r²SCAN-D4": 10.51, "B2GP-PLYP-D3(BJ)": 10.38, "CCSD(T)": 10.07}, "agreement": "They agree on its sign, and span 0.65 eV (7% of ωB97M-V's).", "of_which_eV": {"zero-point": -0.08, "spin–orbit": -0.12}, "dissociation_energy_of_IrH(CO)3⁺_into_these_in_ωB97M-V_eV": 1.52}, {"dissociative ionisation": "e⁻ + IrH(CO)3 → IrH(CO)2 + CO⁺ + 2 e⁻", "eV": {"ωB97M-V": 16.16, "PBE0-D3(BJ)": 16.09, "r²SCAN-D4": 15.99, "B2GP-PLYP-D3(BJ)": 16.08, "CCSD(T)": 15.88}, "agreement": "They agree on its sign, and span 0.28 eV (2% of ωB97M-V's).", "of_which_eV": {"zero-point": -0.08, "spin–orbit": 0.01}, "dissociation_energy_of_IrH(CO)3⁺_into_these_in_ωB97M-V_eV": 7.82}, {"dissociative attachment": "e⁻ + IrH(CO)3 → IrH(CO)2⁻ + CO", "eV": {"ωB97M-V": 0.35, "PBE0-D3(BJ)": 0.41, "r²SCAN-D4": 0.32, "B2GP-PLYP-D3(BJ)": 0.28, "CCSD(T)": 0.19}, "agreement": "They agree on its sign, and span 0.22 eV (63% of ωB97M-V's).", "of_which_eV": {"zero-point": -0.14, "spin–orbit": -0.04}, "dissociation_energy_of_IrH(CO)3⁻_into_these_in_ωB97M-V_eV": 1.67}, {"ion pair": "e⁻ + IrH(CO)3 → IrH(CO)2⁻ + CO⁺ + e⁻", "eV": {"ωB97M-V": 14.57, "PBE0-D3(BJ)": 14.39, "r²SCAN-D4": 14.16, "B2GP-PLYP-D3(BJ)": 14.3, "CCSD(T)": 14.19}, "agreement": "They agree on its sign, and span 0.41 eV (3% of ωB97M-V's).", "of_which_eV": {"zero-point": -0.14, "spin–orbit": -0.04}}]}], "notes": ["In ωB97M-V the lowest dissociative ionisation here is e⁻ + IrH(CO)3 → IrH(CO)2⁺ + CO + 2 e⁻, at 9.86 eV. It's the lowest in the other methods too.", "In ωB97M-V the lowest dissociative attachment here is e⁻ + IrH(CO)3 → IrH(CO)2⁻ + CO, at 0.35 eV. It's the lowest in the other methods too."]}, "structures": [{"species": "IrH(CO)3", "spin": "singlet", "spins_relaxed": ["singlet", "triplet"], "starts_relaxed": {"by the learned potential": 22, "by DFT": 10}, "in_ωB97X-D3(BJ)": {"parts": [{"part": "Ir", "count": 1, "Hirshfeld_charge_e": -0.07}, {"part": "H", "count": 1, "distances_Å": {"Ir–H": 1.648}, "Hirshfeld_charge_e": -0.07}, {"part": "CO", "count": 1, "distances_Å": {"Ir–C": 1.931}, "Hirshfeld_charge_e": 0.01}, {"part": "CO", "count": 2, "distances_Å": {"Ir–C": 1.928}, "Hirshfeld_charge_e": 0.07}], "angles_degrees": {"C–Ir–C": [97, 167], "C–Ir–H": [83, 180]}, "zero_point_energy_eV": 0.884, "harmonic_wavenumbers_cm⁻¹": "33 77 88 246 356 370 402 447 497 501 541 584 676 812 2053 2156 2176 2252", "atoms_Å": "Ir 0.000 0.000 0.000; H -0.453 -1.555 -0.304; C 0.532 1.821 0.357; O 0.844 2.894 0.568; C 0.972 -0.802 1.458; O 1.523 -1.323 2.299; C -1.098 0.389 -1.537; O -1.754 0.562 -2.442"}}, {"species": "IrH(CO)3⁺", "spin": "doublet", "⟨S²⟩_in_ωB97M-V": 0.75, "starts_relaxed": {"by the learned potential": 21, "by DFT": 7}, "in_ωB97X-D3(BJ)": {"parts": [{"part": "Ir", "count": 1, "Hirshfeld_charge_e": 0.34, "Hirshfeld_spin": 0.97}, {"part": "H", "count": 1, "distances_Å": {"Ir–H": 1.603}, "Hirshfeld_charge_e": -0.01, "Hirshfeld_spin": 0.0}, {"part": "CO", "count": 1, "distances_Å": {"Ir–C": 2.066}, "Hirshfeld_charge_e": 0.2, "Hirshfeld_spin": 0.0}, {"part": "CO", "count": 2, "distances_Å": {"Ir–C": 1.98}, "Hirshfeld_charge_e": 0.23, "Hirshfeld_spin": 0.01}], "angles_degrees": {"C–Ir–C": [96, 167], "C–Ir–H": [84, 180]}, "zero_point_energy_eV": 0.913, "harmonic_wavenumbers_cm⁻¹": "81 86 88 269 332 334 351 360 447 479 540 552 763 909 2218 2280 2303 2341", "atoms_Å": "Ir 0.000 0.000 0.000; H -0.422 -1.514 -0.318; C 0.543 1.951 0.412; O 0.834 3.008 0.636; C 1.003 -0.830 1.492; O 1.550 -1.350 2.317; C -1.118 0.409 -1.582; O -1.759 0.585 -2.482"}}, {"species": "IrH(CO)3⁻", "spin": "doublet", "⟨S²⟩_in_ωB97M-V": 0.77, "starts_relaxed": {"by the learned potential": 18, "by DFT": 7}, "in_ωB97X-D3(BJ)": {"parts": [{"part": "Ir", "count": 1, "Hirshfeld_charge_e": -0.25, "Hirshfeld_spin": 0.16}, {"part": "H", "count": 1, "distances_Å": {"Ir–H": 1.662}, "Hirshfeld_charge_e": -0.1, "Hirshfeld_spin": 0.01}, {"part": "CO", "count": 1, "distances_Å": {"Ir–C": 1.894}, "Hirshfeld_charge_e": -0.18, "Hirshfeld_spin": 0.14}, {"part": "CO", "count": 2, "distances_Å": {"Ir–C": 1.901}, "Hirshfeld_charge_e": -0.23, "Hirshfeld_spin": 0.34}], "angles_degrees": {"C–Ir–C": [97, 167], "C–Ir–H": [83, 180]}, "zero_point_energy_eV": 0.847, "harmonic_wavenumbers_cm⁻¹": "47 82 86 197 375 382 434 440 487 527 550 600 638 779 1951 1968 2035 2091", "atoms_Å": "Ir 0.000 0.000 0.000; H -0.358 -1.577 -0.383; C 0.412 1.797 0.434; O 0.665 2.893 0.699; C 0.967 -0.802 1.426; O 1.543 -1.341 2.279; C -1.069 0.379 -1.526; O -1.730 0.558 -2.463"}}], "notes_on_the_results": {"doubts": ["ωB97M-V is 0.37 eV from CCSD(T) for e⁻ + IrH(CO)3 → IrH(CO)2⁻ + CO⁺ + e⁻, so the main value is unsure."]}, "run_times": ["search over shapes, conformers and spins, with the learned potential OrbMol-v2 (8 atoms): 37 s on 4 vCPUs (Intel Xeon).", "ωB97X-D3(BJ) relaxations of a neutral species, with its vibrations, and its single points in four functionals and with spin–orbit coupling, and its ions at that structure, its Hartree–Fock orbitals and its dipole in small fields, in PySCF, 2 runs (7 to 8 atoms): 868 to 1,010 s each on 8 vCPUs (AMD EPYC, Intel Xeon).", "CCSD(T) in a quadruple-zeta basis, in PySCF, 12 runs (7 to 8 atoms): 336 to 4,391 s each on 32 vCPUs (AMD EPYC, Intel Xeon).", "search over the ions' shapes, conformers and spins, with the learned potential OrbMol-v2, 3 runs (6 to 8 atoms): 32 to 44 s each on 4 vCPUs (AMD EPYC, Intel Xeon).", "ωB97X-D3(BJ) relaxations of a cation, with its vibrations, and its single points in four functionals and with spin–orbit coupling, in PySCF, 2 runs (7 to 8 atoms): 483 to 754 s each on 8 vCPUs (AMD EPYC, Intel Xeon).", "ωB97X-D3(BJ) relaxations of an anion, with its vibrations, and its single points in four functionals and with spin–orbit coupling, in PySCF, 2 runs (7 to 8 atoms): 728 to 893 s each on 8 vCPUs (AMD EPYC, Intel Xeon).", "ωB97X-D3(BJ) relaxations of a neutral species, with its vibrations, and its single points in four functionals and with spin–orbit coupling, and its ions at that structure, its Hartree–Fock orbitals and its dipole in small fields, in PySCF, 3 runs (1 to 6 atoms): 6 to 530 s each on 4 vCPUs (AMD EPYC).", "CCSD(T) in a quadruple-zeta basis, in PySCF, 5 runs (1 to 2 atoms): 4 to 11 s each on 4 vCPUs (AMD EPYC).", "ωB97X-D3(BJ) relaxations of a cation, with its vibrations, and its single points in four functionals and with spin–orbit coupling, in PySCF, 3 runs (1 to 6 atoms): 4 to 817 s each on 4 vCPUs (AMD EPYC).", "ωB97X-D3(BJ) relaxations of an anion, with its vibrations, and its single points in four functionals and with spin–orbit coupling, in PySCF, 2 runs (1 to 6 atoms): 4 to 940 s each on 4 vCPUs (AMD EPYC).", "CCSD(T) in a quadruple-zeta basis, in PySCF, 6 runs (6 atoms): 225 to 1,504 s each on 16 vCPUs (AMD EPYC, Intel Xeon).", "ωB97X-D3(BJ) relaxations of an anion, in PySCF (2 atoms): 14 s on 4 vCPUs (AMD EPYC)."]}